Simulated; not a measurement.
{"formula": "LaIr2Zn5", "space_group": "Immm", "property": "Mössbauer parameters", "of": {"nucleus": "193Ir"}, "method": {"name": "r²SCAN", "program": "dft", "known_error": "These runs use's own PAW data, which differ from the ground state's."}, "notes": ["Spin–orbit coupling is left out, which can move the gradients at and beside Ir. In our tests it moved some heavy elements' by next to nothing, and Bi's in Bi₂Se₃ by over half."], "structure": {"cell": {"a": 4.059, "b": 7.485, "c": 9.44}, "sites": [["La", "2a", 0, 0, 0], ["Ir", "4j", 0.5, 0, 0.2402], ["Zn", "2d", 0.5, 0, 0.5], ["Zn", "8l", 0, 0.1796, 0.339]], "relaxed_in": "r²SCAN", "starting_structure": "a calculated one from the Alexandria database"}, "values": {"sites": {"Ir": {"isomer_shift_mm_per_s": 1.01, "quadrupole_splitting_mm_per_s": 0.9, "Vzz_1e21_V_per_m2": 5.51, "asymmetry": 0.58, "Vzz_axis": "along a"}}}, "ground_state": {"method": "r²SCAN", "program": "dft", "energy_above_hull_meV_per_atom": 72, "magnetic_order": "none"}, "notes_on_the_results": {"notes": ["The parameters are for atoms at rest. Velocities are for the γ ray of 73 keV. The splitting has the sign of eQVzz, for the ground level's tabulated quadrupole moment Q of +751 mb (Stone, IAEA, INDC(NDS)-0833, 2021).", "At Ir, a coarser mesh of k-points changes the quadrupole splitting by 0.07 mm/s.", "By Löwdin's projections in the DFT code, Ir's d orbitals hold 8.54 electrons, and dxy + dx²−y² − (dxz + dyz)/2 − dz² is −0.05, with z along the axis of Vzz. These counts move charge from anions to cations, so they compare only between sites with like neighbours, and to about 0.03 electron. A positive imbalance makes Vzz more positive, but uneven p orbitals, which aren't counted, often outweigh it.", "The isomer shift is against Ir metal, from the density at the nucleus by a straight line that is fitted to the measured shifts of 7 sites. So few sites make the known error itself unsure, and five of them are complex ions, which we calculated in salts of our own choice."]}, "run_times": {"this_property": ["r²SCAN single point with electric field gradients (8 atoms, 2,880 k-points): 1.9 min on 4 vCPUs (Intel Xeon).", "r²SCAN single point with electric field gradients on a coarser k-mesh as a check (8 atoms, 1,536 k-points): 42 s on 4 vCPUs (Intel Xeon).", "r²SCAN single point (8 atoms, 640 k-points): 39 s on 4 vCPUs (AMD EPYC).", "Together these used 13 vCPU-minutes."]}}